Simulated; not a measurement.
{"formula": "Sr2SeS", "space_group": "P4/nmm", "property": "relaxed structure and formation energy", "method": {"name": "r²SCAN+rVV10", "program": "dft"}, "notes": ["A learned potential took the relaxation's first steps, and DFT finished it. No distortion of lower symmetry was looked for, except any that an order of spins or orbitals brings, so the crystal may be unstable against one.", "The hull is built from a list of measured and predicted phases of these elements, in the same method. Most of those were relaxed by a learned potential and then loosely by DFT, which in a few left the potential's cell as it was.", "A label such as Sr1 counts that element's sites, in the structure's order.", "The formation energy is relative to fcc Sr (ferromagnetic in r²SCAN+rVV10, unlike the real metal; the moments lower that metal by about 8 meV per Sr atom), trigonal Se and orthorhombic S₈.", "The gap in r²SCAN+rVV10 is typically 20 to 30% too narrow, by our tests."], "caution": "Some of these results are doubtful; see the notes after them.", "structure": {"origin_choice": 2, "cell": {"a": 4.339, "c": 12.253}, "sites": [["Sr", "2c", 0.25, 0.25, 0.1206], ["Sr", "2c", 0.25, 0.25, 0.6299], ["Se", "2c", 0.25, 0.25, 0.3735], ["S", "2c", 0.25, 0.25, 0.8769]], "relaxed_in": "r²SCAN+rVV10", "before_relaxation": {"source": "a calculated one from the Open Quantum Materials Database", "space_group": "P4/nmm", "origin_choice": 2, "cell": {"a": 4.37, "c": 12.337}, "sites": [["Sr", "2c", 0.25, 0.25, 0.1201], ["Sr", "2c", 0.25, 0.25, 0.6306], ["Se", "2c", 0.25, 0.25, 0.3733], ["S", "2c", 0.25, 0.25, 0.8773]]}}, "values": {"formation_energy_eV_per_atom": -2.429, "energy_above_hull_meV_per_atom": 9, "cohesive_energy_eV_per_atom": 4.85, "band_gap_eV": 2.63, "gap_is_direct": true, "least_direct_gap_eV": 2.63, "density_g_per_cm3": 4.12, "volume_Å3_per_atom": 28.83, "magnetic_order": "none", "dimensions_of_bonding": 3, "is_polar": false, "nearest_neighbours_Å": {"Sr–S": 2.99, "Sr–Se": 3.07}, "neighbours": {"Sr1": "5 S (1 at 2.99 and 4 at 3.07 Å) and 1 Se at 3.10 Å [SrS₅Se octahedron]", "Sr2": "1 S at 3.03 Å and 5 Se (4 at 3.07 and 1 at 3.14 Å) [SrSSe₅ octahedron]", "Se": "6 Sr (4 at 3.07, 1 at 3.10 and 1 at 3.14 Å)", "S": "6 Sr (1 at 2.99, 1 at 3.03 and 4 at 3.07 Å)"}, "lowest_mixture_of_other_formulas": [{"formula": "SrS", "space_group": "Fm-3m", "share_of_atoms": 0.5, "formation_energy_eV_per_atom": -2.489, "structure_is_from": "the Materials Project"}, {"formula": "SrSe", "space_group": "Fm-3m", "share_of_atoms": 0.5, "formation_energy_eV_per_atom": -2.388, "structure_is_from": "the Materials Project"}], "energy_above_that_mixture_meV_per_atom": 9}, "notes_on_the_results": {"notes": ["Through its 1 Se and 5 S, Sr1 shares edges with 12 Sr, and corners with 6 Sr (Sr–S/Se–Sr 179 to 180°). Through its 5 Se and 1 S, Sr2 shares edges with 12 Sr, and corners with 6 Sr (Sr–S/Se–Sr 178 to 180°).", "Another structure of this formula, one from the Materials Project in space group R-3m, lies 4 meV per atom below the crystal, which counts as a tie, and has nearly the same volume.", "No moments survive from a start with parallel spins.", "The band gap is direct, at Γ."], "on_the_method": {"known_error": "On compounds with a large volume per atom in our tests, it missed measured formation enthalpies by 0.06 eV per atom and volumes by 1.7% on average. Its competing phases and elements may have used any of our builds. Put on one zero, their energies agreed within 0.13 meV per atom in nine of ten, but about one magnetic run in fifty ended in another state."}}, "run_times": {"relaxation_and_ground_state": ["The learned potential PET-MAD, first guess at the structure, which DFT may not use (8 atoms): 19 s on 4 vCPUs (AMD EPYC).", "r²SCAN+rVV10 single point, 2 runs (8 atoms): 10 s (36 k-points, spin-polarised) and 10 s (243 k-points) on 4 vCPUs (AMD EPYC).", "r²SCAN+rVV10 relaxation (8 atoms, 36 k-points, 5 steps): 9 s on 4 vCPUs (AMD EPYC).", "r²SCAN+rVV10 single point with band energies, 3 runs (8 atoms, 36 k-points): from 7 s (bands at 5 k-points) to 11 s (bands at 40 k-points) on 4 vCPUs (AMD EPYC), summing to 26 s.", "Together these used 4.9 vCPU-minutes."]}}